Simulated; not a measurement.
{"formula": "Bi2SiO5", "space_group": "Cmc2_1", "property": "lattice thermal conductivity", "of": {"temperature_K": 600}, "method": {"name": "the phonons' Boltzmann equation with three-phonon, four-phonon and isotope scattering, and wave-like tunnelling between branches, on forces from r²SCAN", "program": "The DFT code, phono3py 4.13 and FourPhonon 1.3, with our own scripts for the force constants", "known_error": "In our tests near 300 K, some in PBEsol, crystals that were too anharmonic for this method or had imaginary modes came out at 0.3 to 4 times the measured value."}, "notes": ["The crystal is taken as perfectly ordered, and any mixing of its elements on one kind of site, as in a solid solution, would usually lower the conductivity, and greatly if their masses differ widely.", "Wavevectors q are in the reciprocal axes of the conventional cell.", "The vibrations are calculated without spin–orbit coupling, which can shift them with such heavy atoms.", "The remaining notes are on the crystal's structure and ground state.", "With spin–orbit coupling a gap in r²SCAN is usually too narrow, so it needn't be nearer the real one than the gap without."], "caution": "Some of these results are doubtful; see the notes after them.", "values": {"conductivity_W_per_m_K": null}, "structure": {"cell": {"a": 15.232, "b": 5.491, "c": 5.341}, "sites": [["Bi", "8b", 0.1654, 0.2186, 0], ["Si", "4a", 0, 0.3224, 0.4383], ["O", "4a", 0, 0.4777, 0.7037], ["O", "8b", 0.0909, 0.1742, 0.418], ["O", "8b", 0.2512, 0.4865, 0.2249]], "relaxed_in": "r²SCAN", "starting_structure": "a calculated one from the Materials Project"}, "ground_state": {"method": "r²SCAN", "program": "dft", "energy_above_hull_meV_per_atom": 11, "magnetic_order": "none"}, "notes_on_the_results": {"notes": ["The conductivity isn't settled, since at 600 K the calculated widths of its phonons are on average 9.4% of their frequencies, and we trust this perturbation theory only up to 8%. The fitted force constants give no imaginary phonon.", "The solution itself came to 1.35 W/(m K), as a mean over directions. That and the figures below may be far off, and count as no values. In our tests, crystals that were too anharmonic mostly came out at 0.4 to 0.9 times their measured conductivities, but CuI at 4 times. The force constants were fitted to the forces in 86 randomly displaced supercells, with Born charges found by perturbation theory with r²SCAN.", "By direction, the solution came to 0.82 W/(m K) along a, 1.15 along b and 2.07 along c.", "The heat capacity is 2.71 MJ/(m³ K). In displacements as large as classical thermal motion's, the cubic forces are 19% of the harmonic ones. The strongest bonds set that figure, which says little of a loosely held atom. Over all the modes, most of which carry little heat, the phonons' widths are on average 9.4% of their frequencies. Four-phonon collisions make 32% of the scattering of those that carry the heat.", "Half of the heat is carried by phonons below 176 cm⁻¹, and nine tenths below 600, in a spectrum that reaches 1073 and whose widest gap runs from 673 to 858. Half is carried by free paths of over 1.1 nm, in modes that hold 4.7% of the heat capacity. Half is carried by phonons that are faster than 2.4 km/s, and half by those that live longer than 0.38 ps. These medians follow whichever modes still carry the heat, so more scattering can raise them. Those figures are of the mean over directions. In the worst one, half of the heat is carried by modes that hold 0.25% of the heat capacity, and the carriers' velocities have a median component that way of 1.3 km/s, and their lifetimes a median of 2.3 ps. In the best, those are 2.8%, 2.6 km/s and 0.34 ps.", "By frequency, in steps of 100 cm⁻¹ from zero, the shares of the heat are 40, 11, 18, 9, 6, 6 and 5%, with 5% above 700. By branch, counted from the lowest at each wavevector, the first 6 carry 9, 12, 13, 2, 1 and 1%, and the other 42 together 62%.", "These are the 8 modes with the largest shares of the heat on this mesh of 486 wavevectors, each with its number of equivalent wavevectors, its frequency, speed and lifetime, and their joint share: branch 3 at q = (0, 0, 1/9), ×2, 33 cm⁻¹, 4.2 km/s, 5.8 ps, 2.1%; branch 3 at q = (0, 1/9, 1/9), ×4, 44 cm⁻¹, 3.9 km/s, 3.8 ps, 2.0%; branch 2 at q = (1/3, 0, 1/9), ×4, 26 cm⁻¹, 2.4 km/s, 8.3 ps, 1.7%; branch 3 at q = (1/3, 0, 0), ×2, 29 cm⁻¹, 3.8 km/s, 5.1 ps, 1.6%; branch 1 at q = (0, 1/9, 0), ×2, 17 cm⁻¹, 2.4 km/s, 14 ps, 1.6%; branch 1 at q = (1/3, 1/9, 0), ×4, 21 cm⁻¹, 1.9 km/s, 10 ps, 1.4%; branch 2 at q = (0, 1/9, 1/9), ×4, 25 cm⁻¹, 2.1 km/s, 7.7 ps, 1.2%; branch 3 at q = (0, 1/9, 0), ×2, 30 cm⁻¹, 4.1 km/s, 3.5 ps, 1.1%. The modes nearest Γ also stand for the longer waves that the mesh misses, so their shares, and those of the lowest frequencies, depend on the mesh. The four-phonon rates are sampled at random, so the lifetime and share of a mode that is scattered mostly that way can be far off.", "It would be 29% higher without four-phonon scattering, the same with one isotope of each element, and the same by relaxation times, which treat every collision as resisting the flow. Tunnelling between modes gives 49% of it, or 0.66 W/(m K), which is left out of the shares of the heat above. Tunnelling isn't calculated again for any figure in grains, with one isotope or without four-phonon scattering. Our own correction for the longest sound waves, which phono3py's mesh samples poorly, gives 4% of the conductivity. In grains of 100 nm, whose walls scatter every phonon, it is 1.31 W/(m K), or 97% as much.", "At 600 K its phonons are strongly damped. Heat then also shifts their frequencies, which is left out, and can change the value by a third or more.", "A separate calculation of its harmonic spectrum, by frozen waves, found no imaginary mode at its own wavevectors.", "The remaining notes are on the crystal's structure and ground state.", "Without spin–orbit coupling, a wide gap in r²SCAN of an oxide of Bi is typically within about 10% of the measured edge of absorption."]}, "run_times": {"this_property": ["Drawing of randomly displaced supercells: 2 s on 4 vCPUs (Intel Xeon).", "r²SCAN single point, 54 runs: from 9 s (48 atoms, 9 k-points) to 29 s (80 atoms, 2×2×2 k-mesh) on 16 vCPUs, summing to 16 min.", "r²SCAN single point, 36 runs: from 20 s (48 atoms, 4 k-points) to 36 s (80 atoms, 2 k-points) on 4 vCPUs (AMD EPYC), summing to 18 min.", "r²SCAN DFPT permittivity and Born charges with their ground state (16 atoms, 36 k-points, 192-point k-mesh for the field's response in a reduced basis): 3.2 min on 16 vCPUs (AMD EPYC).", "phono3py and FourPhonon, phonon Boltzmann transport with three-phonon scattering and randomly sampled four-phonon processes, after a fit of force constants to given forces (16 atoms, 486 three-phonon q-points): 4.5 min on 16 vCPUs (AMD EPYC).", "Together these used 7.5 vCPU-hours."]}}